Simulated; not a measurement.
{"title": "Cl* + H* → HCl(g), at two bonded surface atoms (Ga–Cl and As–H) on GaAs(111)A-2×2", "sort": "recombinative desorption", "process": "epitaxy on GaAs from the vapour, or its doping, pretreatment or contamination", "equation": "Cl* + H* → HCl(g)", "surface": "GaAs(111)A-2×2: one Ga vacancy in each 2×2 unit. It is clean but for the reacting site. The site is two bonded surface atoms (Ga and As), of which the first bears Cl and the second H. In the equation, * marks a group on the surface.", "series": [{"series": "recombinative desorption, as the reaction changes (crystal: GaAs; face: (111)A-2×2; cover of the other sites: none; site: two bonded surface atoms)", "what_changes": "the reaction", "here": "Cl* + H* → HCl(g), at two bonded surface atoms (Ga–Cl and As–H)"}, {"series": "recombinative desorption, as the face changes (reaction: Cl* + H* → HCl(g); crystal: GaAs; cover of the other sites: none)", "what_changes": "the face", "here": "(111)A-2×2, at two bonded surface atoms (Ga–Cl and As–H)"}, {"series": "recombinative desorption, as the crystal changes (reaction: Cl* + H* → HCl(g); face: (111)A-2×2; cover of the other sites: none; site: two bonded surface atoms)", "what_changes": "the crystal", "here": "GaAs, at two bonded surface atoms (Ga–Cl and As–H)"}], "method": {"slab": "The slab has 8 atomic layers, and was built at the bulk's r²SCAN+rVV10 lattice constants. Its lowest two layers are held, as is the underside's ending of H on three dangling bonds in four. The top's reconstruction and cover were chosen, and weren't tested against others. For this record DFT relaxed all but the 33 held atoms of the slab's 104 (Ga₄₅As₄₈H₁₀Cl), in a periodic cell of 13.83 by 13.83 Å at 60° (1.66 nm²) that is 27.5 Å high.", "dft": "Plane-wave PAW DFT in our DFT code, with a cutoff of 510 eV (around which the plane waves fade out), a 2×2 mesh of k-points shifted from Γ by 0.5 and 0.5 of a step, Gaussian smearing of 0.02 eV and a dipole correction. Each gas is one molecule in a box, at the same cutoff. Structures were converged on r²SCAN+rVV10's own forces, to 0.03 eV/Å unless a doubt says otherwise, by our optimiser, in which a learned potential only chooses the next point. Each energy is then a single point with a search for lower electronic states, magnetic ones included. The values in HSE06-D3(BJ), rev-vdW-DF2, RPBE and ωB97M-V are such single points on r²SCAN+rVV10's structures, and not those methods' own minima or saddles. RPBE has no dispersion term, so can put a state that dispersion binds, as it does a large adsorbed molecule, far too high.", "search": "Paths were searched with the potential PET-MAD (PET-MAD-S 1.6, learned from r²SCAN without spin), with D3(BJ) added. From 1 choice of reacting atoms it relaxed 95 poses with the bonds half made, tried to climb from 1 of them to saddles, and drove the bonds from 10 other starts, and found 11 paths, repeats included. One of the lowest paths was then tried in DFT. Each saddle has a negative curvature in DFT, and was followed down on both sides. A lower path, or another reaction altogether, may exist.", "zero_point_terms": "They are harmonic, from the vibrations of 8 atoms at and around the reacting bonds, with all the others held. Each is for r²SCAN+rVV10's own states, and needn't suit a method whose value is between others.", "warnings": "The optimiser's points go through the program's interface for dynamics, which can warn of a trajectory's energy whenever the search jumps to an unrelated structure. A real change of electronic state at a given structure shows against its single point, and is then listed as a doubt."}, "known_errors": ["This sort of step missed our check against measurements. Against 6 measured barriers to the desorption of H₂ from Si, Ge and diamond, and of HCl and HBr from Ge, with zero-point terms added and the lowest of our mechanisms for each, r²SCAN+rVV10 was off by 0.33 eV on average (15% of their mean size), and too high in 4. On the same structures the error was 0.34 eV (15%) in HSE06-D3(BJ), 0.43 eV (19%) in rev-vdW-DF2, 0.49 eV (21%) in RPBE. Of 8 differences over 0.3 eV between those cases, r²SCAN+rVV10 had the right sign in 8, and was off by 0.63 eV (39%) on average. Most of the references rest on desorption peaks with an assumed prefactor, and are uncertain by about 15%. The largest misses, on diamond, are each for one mechanism. ", "In 94 random steps of this kind, a second search with two to four times the tries found a path more than 0.1 eV lower, or one with no barrier, in 6, where barriers averaged 1.0 eV. Six slower ones hadn't ended, and neither search can find a mechanism that wasn't among its routes.", "On our structures, mostly of non-metals, VASP's single points repeated 133 of r²SCAN+rVV10's barriers to 0.008 eV on average (1% of their mean size), and 159 reaction energies to 0.012 eV (1%). A finer k-mesh moved such values by under 0.01 eV on average (under 1%), and by 0.17 eV at most.", "Energies are electronic ones, extrapolated to no smearing, with no zero-point, thermal or entropy terms and no spin–orbit coupling. They hold for this slab and coverage, and the slab's size wasn't varied for this case."], "reacting_bonds": {"site_and_mechanism": "the two groups join and leave", "bonds_to_form": ["Cl104–H103"], "bonds_to_break": ["As13–H103"], "bonds_free_to_break_or_stay": ["Ga4–Cl104"]}, "outcome": "One saddle was found on the path.", "values": [{"quantity": "barrier", "definition": "The energy of the saddle less that of the surface before the step.", "eV": {"r²SCAN+rVV10": 1.12, "HSE06-D3(BJ)": 1.18, "rev-vdW-DF2": 0.95, "RPBE": 1.02, "ωB97M-V": 1.37}, "agreement": "The slab's 4 methods with dispersion span 0.42 eV, or 38% of r²SCAN+rVV10's value.", "zero_point_term_to_add_eV": {"r²SCAN+rVV10": -0.09}}, {"quantity": "reverse barrier", "definition": "The energy of the saddle less that of the path's end.", "eV": {"r²SCAN+rVV10": 0.27, "HSE06-D3(BJ)": 0.35, "rev-vdW-DF2": 0.32, "RPBE": 0.42, "ωB97M-V": 0.54}, "agreement": "The slab's 4 methods with dispersion span 0.27 eV, or 100% of r²SCAN+rVV10's value.", "zero_point_term_to_add_eV": {"r²SCAN+rVV10": -0.07}}, {"quantity": "reaction energy", "definition": "The energy of the products apart less that of the surface before the step. It's negative where the step releases energy. The surface after is the lowest of 2 relaxed forms.", "eV": {"r²SCAN+rVV10": 1.11, "HSE06-D3(BJ)": 1.12, "rev-vdW-DF2": 0.85, "RPBE": 0.57, "ωB97M-V": 1.09}, "agreement": "The slab's 4 methods with dispersion agree on the sign, and span 0.27 eV, or 24% of r²SCAN+rVV10's value. RPBE, without dispersion, has the same sign as r²SCAN+rVV10.", "zero_point_term_to_add_eV": {"r²SCAN+rVV10": -0.05}}, {"quantity": "reaction energy before anything leaves", "definition": "The energy of the path's end less that of the surface before the step.", "eV": {"r²SCAN+rVV10": 0.85, "HSE06-D3(BJ)": 0.82, "rev-vdW-DF2": 0.63, "RPBE": 0.6, "ωB97M-V": 0.83}, "agreement": "The slab's 4 methods with dispersion agree on the sign, and span 0.22 eV, or 26% of r²SCAN+rVV10's value. RPBE, without dispersion, has the same sign as r²SCAN+rVV10.", "zero_point_term_to_add_eV": {"r²SCAN+rVV10": -0.02}}, {"quantity": "desorption energy of what leaves", "definition": "The energy of the products apart less that of the path's end. It includes the surface's relaxation afterwards, and no barrier to it was searched for.", "eV": {"r²SCAN+rVV10": 0.26, "HSE06-D3(BJ)": 0.3, "rev-vdW-DF2": 0.22, "RPBE": -0.03, "ωB97M-V": 0.26}, "agreement": "The slab's 4 methods with dispersion agree on the sign, and span 0.08 eV, or 31% of r²SCAN+rVV10's value.", "zero_point_term_to_add_eV": {"r²SCAN+rVV10": -0.03}}], "rate_constants": {"about": "log₁₀ of rates in s⁻¹ over one saddle at one site, by harmonic transition-state theory. Each takes its method's energies, and r²SCAN+rVV10's quantum vibrations of the atoms that the zero-point terms cover, with those under 50 cm⁻¹ raised to that. The spread is that of the methods with dispersion. It isn't the whole error, since tunnelling, other paths, anharmonic motion and the other atoms' entropy are left out. None is given where a barrier is too low for the theory, or from a molecule that the method binds by under 3kT. They haven't been checked against measurements, and aren't rates of growth or etching.", "tables": [{"of": "From the surface before the step over the saddle.", "rates": [{"celsius": 400, "log10_per_second": {"r²SCAN+rVV10": 5.2, "HSE06-D3(BJ)": 4.8, "rev-vdW-DF2": 6.5, "RPBE": 5.9, "ωB97M-V": 3.3}, "spread_in_decades": 3.2}, {"celsius": 550, "log10_per_second": {"r²SCAN+rVV10": 6.6, "HSE06-D3(BJ)": 6.3, "rev-vdW-DF2": 7.7, "RPBE": 7.2, "ωB97M-V": 5.1}, "spread_in_decades": 2.6}, {"celsius": 700, "log10_per_second": {"r²SCAN+rVV10": 7.6, "HSE06-D3(BJ)": 7.4, "rev-vdW-DF2": 8.5, "RPBE": 8.2, "ωB97M-V": 6.3}, "spread_in_decades": 2.2}]}, {"of": "Backwards from the path's end over the saddle. The molecule can desorb instead, so this doesn't rank gases by how readily they react.", "rates": [{"celsius": 400, "log10_per_second": {"r²SCAN+rVV10": 10.2, "HSE06-D3(BJ)": 9.6, "rev-vdW-DF2": 9.9, "RPBE": null, "ωB97M-V": 8.2}, "spread_in_decades": 2.0}, {"celsius": 550, "log10_per_second": {"r²SCAN+rVV10": 10.5, "HSE06-D3(BJ)": 10.0, "rev-vdW-DF2": null, "RPBE": null, "ωB97M-V": 8.8}}, {"celsius": 700, "log10_per_second": {"r²SCAN+rVV10": null, "HSE06-D3(BJ)": 10.2, "rev-vdW-DF2": null, "RPBE": null, "ωB97M-V": null}}]}]}, "states": {"about": "All of these are r²SCAN+rVV10's, unless a key names another method. An atom's number is its place in the cell, and a bonded neighbour is any atom within about 1.3 times the sum of the covalent radii, which at a saddle can be a mere contact. Energies count from the surface before the step, with any arriving gas far away. An imaginary wavenumber is from DFT's curvature along a direction that the optimiser's model gave, so its size is a lower limit. Stiff vibrations are the harmonic ones above 1300 cm⁻¹, of the atoms around the reacting bonds alone. A slab's gap and edges are those of the whole thin slab at its k-points, surface states and underside included, so they aren't the material's own. Those points omit Γ, so they can overstate even the slab's gap, and serve only to compare states. Where a molecule has no bound empty level, its LUMO is a state of its box. The dipole is the whole cell's, and is positive where its positive end is on top.", "in_order": [{"state": "the surface before the step", "is": "a minimum", "energy_eV": 0.0, "lengths_Å": {"Cl104–H103": 3.97, "As13–H103": 1.51, "Ga4–Cl104": 2.19}, "stiff_vibrations_per_cm": [2163], "bonded_neighbours_Å": {"Ga4": "Cl104 2.19, As17 2.43, As13 2.47, As14 2.49", "As13": "H103 1.51, Ga3 2.40, Ga25 2.46, Ga4 2.47", "H103": "As13 1.51", "Cl104": "Ga4 2.19"}, "bader_charges_e": {"Ga4": 0.98, "As13": -0.32, "H103": -0.16, "Cl104": -0.64}, "gap_eV": {"r²SCAN+rVV10": 1.35, "HSE06-D3(BJ)": 1.72}, "band_edges_from_the_vacuum_eV": {"r²SCAN+rVV10": {"highest_filled": -5.03, "lowest_empty": -3.68}, "HSE06-D3(BJ)": {"highest_filled": -5.17, "lowest_empty": -3.45}}, "dipole_e_Å": -0.41}, {"state": "the path's start", "is": "a minimum", "energy_eV": 0.0, "lengths_Å": {"Cl104–H103": 3.96, "As13–H103": 1.51, "Ga4–Cl104": 2.19}}, {"state": "the saddle", "is": "a saddle", "energy_eV": 1.12, "lengths_Å": {"Cl104–H103": 1.65, "As13–H103": 1.74, "Ga4–Cl104": 2.48}, "angles_deg": {"As13–H103–Cl104": 141, "Ga4–Cl104–H103": 68}, "imaginary_wavenumber_per_cm": 635, "bonded_neighbours_Å": {"Ga4": "As17 2.41, As13 2.44, As14 2.50, Cl104 2.48", "As13": "H103 1.74, Ga3 2.40, Ga4 2.44, Ga25 2.48", "H103": "Cl104 1.65, As13 1.74", "Cl104": "H103 1.65, Ga4 2.48"}, "bader_charges_e": {"Ga4": 0.81, "As13": -0.59, "H103": 0.2, "Cl104": -0.53}, "gap_eV": {"r²SCAN+rVV10": 1.36, "HSE06-D3(BJ)": 1.72}, "dipole_e_Å": -0.22}, {"state": "the path's end", "is": "a minimum", "energy_eV": 0.85, "lengths_Å": {"Cl104–H103": 1.3, "As13–H103": 2.56, "Ga4–Cl104": 3.2}, "stiff_vibrations_per_cm": [2688], "bonded_neighbours_Å": {"Ga4": "As17 2.40, As13 2.41, As14 2.49", "As13": "Ga3 2.40, Ga4 2.41, Ga25 2.49", "H103": "Cl104 1.30", "Cl104": "H103 1.30"}, "bader_charges_e": {"Ga4": 0.67, "As13": -0.62, "H103": 0.31, "Cl104": -0.34}, "gap_eV": {"r²SCAN+rVV10": 1.35, "HSE06-D3(BJ)": 1.7}, "dipole_e_Å": -0.05}, {"state": "the surface after the step", "is": "a minimum", "bonded_neighbours_Å": {"Ga4": "As13 2.40, As17 2.40, As14 2.49", "As13": "Ga4 2.40, Ga3 2.40, Ga25 2.50"}, "bader_charges_e": {"Ga4": 0.63, "As13": -0.56}, "gap_eV": {"r²SCAN+rVV10": 1.33, "HSE06-D3(BJ)": 1.68}, "band_edges_from_the_vacuum_eV": {"r²SCAN+rVV10": {"highest_filled": -4.57, "lowest_empty": -3.23}, "HSE06-D3(BJ)": {"highest_filled": -4.68, "lowest_empty": -2.99}}, "dipole_e_Å": 0.04}, {"state": "the leaving gas", "is": "a molecule of HCl", "lengths_Å": {"Cl104–H103": 1.28}, "stiff_vibrations_per_cm": [2972], "bonded_neighbours_Å": {"H103": "Cl104 1.28", "Cl104": "H103 1.28"}, "bader_charges_e": {"H103": 0.29, "Cl104": -0.29}, "homo_lumo_gap_eV": {"r²SCAN+rVV10": 7.77, "HSE06-D3(BJ)": 8.29}}]}, "structures": {"about": "Positions in Å of the reacting groups and the atoms that hold them, with the vacuum along +z. The slab is periodic in its plane, so two bonded atoms may be printed a cell apart. The minima and saddles are r²SCAN+rVV10's.", "the path's start": "Ga3 12.80 2.12 17.49; Ga4 9.24 4.16 18.06; As13 10.41 2.14 17.24; As14 6.88 4.00 17.29; As17 10.23 6.28 17.42; Ga25 10.36 1.98 14.78; H103 9.92 0.85 17.83; Cl104 9.19 3.90 20.24", "the saddle": "Ga3 12.70 2.17 17.46; Ga4 9.38 4.07 17.71; As13 10.33 1.86 17.25; As14 6.92 4.03 17.28; As17 10.25 6.31 17.46; Ga25 10.33 1.93 14.77; H103 9.71 1.98 18.87; Cl104 9.27 3.11 19.99", "the path's end": "Ga3 12.61 2.15 17.44; Ga4 9.39 4.01 17.48; As13 10.25 1.76 17.37; As14 6.91 4.00 17.29; As17 10.23 6.25 17.42; Ga25 10.36 1.97 14.89; H103 9.37 2.20 19.74; Cl104 9.06 3.17 20.55"}, "run_times": ["relaxations with the learned potential PET-MAD and D3(BJ) (104 atoms): 33 s on 8 vCPUs (AMD EPYC).", "search for the step's paths with the learned potential PET-MAD and D3(BJ) (104 atoms): 537 s on 16 vCPUs (AMD EPYC).", "r²SCAN+rVV10 relaxation in our DFT code, with the learned potential PET-MAD choosing the steps, 3 runs (102 to 104 atoms): 124 to 227 s each on 16 vCPUs (AMD EPYC, Intel Xeon).", "r²SCAN+rVV10 single point in our DFT code, with a search for lower electronic states, 7 runs (102 to 104 atoms): 259 to 805 s each on 16 vCPUs (AMD EPYC, AMD EPYC 9755, Intel Xeon, Intel Xeon 6975P-C).", "r²SCAN+rVV10 search for saddles and their ends in our DFT code, with the learned potential PET-MAD choosing the steps (104 atoms): 636 s on 16 vCPUs (AMD EPYC).", "r²SCAN+rVV10 relaxation of a molecule in our DFT code, with the learned potential PET-MAD choosing the steps (2 atoms): 20 s on 8 vCPUs (Intel Xeon).", "r²SCAN+rVV10 single point of a molecule in our DFT code, with a search for lower electronic states (2 atoms): 45 s on 8 vCPUs (Intel Xeon).", "rev-vdW-DF2 single point of a molecule in our DFT code, with a search for lower electronic states (2 atoms): 14 s on 8 vCPUs (AMD EPYC 9755).", "RPBE single point of a molecule in our DFT code, with a search for lower electronic states (2 atoms): 12 s on 8 vCPUs (Intel Xeon).", "HSE06-D3(BJ) single point of a molecule in our DFT code, with a search for lower electronic states (2 atoms): 13 s on 8 vCPUs (AMD EPYC 9755).", "ωB97M-V single point of a molecule in our DFT code, with a search for lower electronic states (2 atoms): 49 s on 8 vCPUs (AMD EPYC 9755).", "rev-vdW-DF2 single point in our DFT code, with a search for lower electronic states (104 atoms): 163 s on 16 vCPUs (AMD EPYC).", "RPBE single point in our DFT code, with a search for lower electronic states (104 atoms): 257 s on 16 vCPUs (AMD EPYC).", "HSE06-D3(BJ) single point in our DFT code, with a search for lower electronic states (104 atoms): 1,537 s on 32 vCPUs (Intel Xeon).", "ωB97M-V single point in our DFT code, with a search for lower electronic states (104 atoms): 3,596 s on 32 vCPUs (Intel Xeon).", "rev-vdW-DF2 single points on 3 structures in our DFT code, with a search for lower electronic states (104 atoms): 777 s on 16 vCPUs (Intel Xeon).", "RPBE single points on 3 structures in our DFT code, with a search for lower electronic states (104 atoms): 496 s on 16 vCPUs (AMD EPYC).", "HSE06-D3(BJ) single points on 3 structures in our DFT code, with a search for lower electronic states (104 atoms): 3,257 s on 32 vCPUs (Intel Xeon).", "ωB97M-V single points on 3 structures in our DFT code, with a search for lower electronic states (104 atoms): 313 s on one H100.", "r²SCAN+rVV10 force constants by finite differences in our DFT code, 4 runs (102 to 104 atoms): 1,202 to 5,396 s each on 16 vCPUs (AMD EPYC, Intel Xeon).", "r²SCAN+rVV10 force constants by finite differences in our DFT code (2 atoms): 47 s on 8 vCPUs (Intel Xeon)."]}